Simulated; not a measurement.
{"formula": "MoO3", "space_group": "Pnma", "property": "each d shell's own U and V, and the gap and moments with them", "method": {"name": "linear response for U and V in r²SCAN, starting from the crystal as relaxed in r²SCAN+rVV10", "program": "dft", "settings": {"element": "Mo"}, "run_in": "r²SCAN+U+V", "as_run": ["The DFT code calculated U and V by linear response in r²SCAN, without spin and with no atom moved, and repeated that until they were self-consistent."], "by_quantity": ["band gap: r²SCAN with its own U and V"], "in_general": "U, the repulsion within a d shell, and V, that with the ligands' p shells, come from their occupations' response to shifted levels, self-consistently in r²SCAN, on the ground state's structure and magnetic order. A U belongs to its functional and orbitals, here the 2+ ions'. Gaps missed measured ones by 0.4 eV on average in chlorides, bromides and chalcogenides, and 1 in oxides. MnF₂'s is over 3 eV too narrow. The DFT code calculates the states, their responses and each U and V. Our own scripts take means, gaps and orbitals' shares from its outputs, and the middle of any V that it gives only as a range.", "caveats": ["U and V are calculated, but the orbitals on which they act were chosen here partly for giving gaps nearer to some measured ones, perhaps including this crystal's."]}, "notes": ["The DFT code calculated U and V by linear response in r²SCAN, without spin and with no atom moved, and repeated that until they were self-consistent."], "structure": {"cell": {"a": 13.766, "b": 3.677, "c": 3.907}, "sites": [["Mo", "4c", 0.105, 0.25, 0.0779], ["O", "4c", 0.0889, 0.25, 0.5205], ["O", "4c", 0.2256, 0.25, 0.0345], ["O", "4c", 0.4338, 0.25, 0.4999]], "relaxed_in": "r²SCAN+rVV10", "starting_structure": "a measured one from the Crystallography Open Database"}, "values": {"mean_U_by_linear_response_in_r²SCAN_in_eV": 4.48, "mean_V_to_the_ligands_by_linear_response_in_r²SCAN_in_eV": 1.15, "band_gap_by_r²SCAN+U+V_in_eV": 2.99, "band_gap_by_r²SCAN+U_with_its_own_U_and_no_V_in_eV": 2.53, "largest_moment_of_an_atom_by_r²SCAN+U+V_in_μB": 0}, "notes_on_the_results": {"notes": ["U: Mo 4.48 eV. V: Mo–O 1.06 eV at 1.67 Å and 0.88 eV at 2.38 Å, with 1.18 to 1.29 eV at lengths between. The Mo–O bonds of 2.19 Å take the V of those of 1.74 Å, here and in the mean, since they join the same two atoms of the cell.", "Raising the d levels of one Mo atom drives electrons out of its shell at 0.434 per eV with the potential held, and at 0.152 once the other electrons have responded. U is roughly the difference of those two rates' reciprocals.", "Occupations of the natural d orbitals, out of 1: Mo, 3.69 electrons, 0.42, 0.38, 0.36 × 2, 0.32 of each spin.", "Band gap: U and V give 2.99 eV, the same U alone gives 2.53 eV, and plain r²SCAN gives 2.31 eV.", "Within 0.3 eV of the k-mesh's band edges, the valence band is 98% O p, and the conduction band 71% Mo d and 26% O p. Here d is counted on the 2+ ions' orbitals."]}, "run_times": {"this_calculation": ["r²SCAN+U+V self-consistent Hubbard parameters by DFPT with ground states and bands (16 atoms, 9 k-points, 12-point q-mesh): 2.6 min on 16 vCPUs (AMD EPYC)."]}}